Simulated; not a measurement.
{"formula": "Ca4As2Te", "space_group": "Fd-3m", "property": "orbital make-up of the electronic states", "method": {"name": "r²SCAN+rVV10, with Löwdin's projections of the states", "program": "our DFT code", "known_error": "In our tests on 61 crystals, our DFT code and VASP agreed within 0.05 eV on a centre and 1 point on a share nine times in ten, but another choice of orbitals often changes a share by 10 to 60% of itself, and typically moves a centre by 0.1 eV, or by 0.3 for an early metal's d and 0.7 for a metal's p."}, "notes": ["Our DFT code projects the states on free atoms' orbitals, made orthogonal by Löwdin's method, and our own script averages over energy, so counts and shares are approximate.", "A shell's centre is the mean energy of the middle 80% of its filled states, over all its element's atoms, and its marks are the means around their 10% and 90% points. Its count includes its share of the bonds, so a formally empty shell has one too.", "Energies are from the valence-band top, and states are counted down to −17 eV. A shell may have gaps between its marks, so its centre is a mean and needn't be a level. Weight in a distant band can pull a mark far out, and the centre too.", "The shares of the highest filled and the lowest empty state are means over any states that are degenerate with them. Those within 0.3 eV can differ, since a flatter band nearby can outweigh that state.", "The rest of the states lies in shells that aren't named, such as most elements' outer s, or in no orbital, as between the atoms. At the lowest empty state it is so large that the named shells are a poor description. Most metals' empty p shells aren't projected on, so their neighbours' counts and shares take in part of that weight.", "The empty d shell of Ca is projected on for the shares, and not for the counts.", "The d shell of Ca is wide enough to take in part of the neighbours' states, so its weight in the filled states can be too high.", "These states are calculated without spin–orbit coupling, which would split Te 5p.", "The remaining notes are on the crystal's structure and ground state.", "The gap in r²SCAN+rVV10 is typically 20 to 30% too narrow, by our tests."], "caution": "The crystal's structure or ground state is in some doubt; see the notes after the results.", "structure": {"origin_choice": 2, "cell": {"a": 12.483}, "sites": [["Ca", "32e", 0.2323, 0.2323, 0.2323], ["As", "16c", 0, 0, 0], ["Te", "8b", 0.375, 0.375, 0.375]], "relaxed_in": "r²SCAN+rVV10", "starting_structure": "a calculated one from the Alexandria database"}, "values": {"filled_shells": {"As 4s": {"electrons_per_atom": 1.8, "centre_eV": -8.86, "lower_mark_eV": -9.1, "upper_mark_eV": -8.8}, "As 4p": {"electrons_per_atom": 5.0, "centre_eV": -0.69, "lower_mark_eV": -1.8, "upper_mark_eV": -0.1}, "Te 5s": {"electrons_per_atom": 1.8, "centre_eV": -9.96, "lower_mark_eV": -10.0, "upper_mark_eV": -9.9}, "Te 5p": {"electrons_per_atom": 5.4, "centre_eV": -1.52, "lower_mark_eV": -2.0, "upper_mark_eV": -0.8}}, "shares_within_0.3_eV_of_the_valence_band_top_percent": {"As 4p": 75, "Ca 3d": 23, "the rest": 2}, "shares_within_0.3_eV_of_the_conduction_band_bottom_percent": {"Ca 3d": 57, "As 4s": 6, "As 4p": 1, "the rest": 34}, "shares_of_the_highest_filled_state_percent": {"As 4p": 79, "Ca 3d": 19, "the rest": 1}, "shares_of_the_lowest_empty_state_percent": {"Ca 3d": 45, "As 4s": 11, "the rest": 44}}, "ground_state": {"method": "r²SCAN+rVV10", "program": "our DFT code", "energy_above_hull_meV_per_atom": 107, "magnetic_order": "none"}, "notes_on_the_results": {"notes": ["The remaining notes are on the crystal's structure and ground state.", "The crystal lies 107 meV per atom above another structure of this formula, one from our own calculations in space group I-42d."]}, "run_times": {"this_property": ["Our DFT code, r²SCAN+rVV10 single point with density of states, 2 runs (14 atoms, 4×4×4 k-mesh, 8×8×8 k-mesh for the density of states): 22 to 23 s each on 16 vCPUs (AMD EPYC).", "Of these, the runs added for the analysis of the shells (methods run: r²SCAN+rVV10) used 6.1 vCPU-minutes.", "Of these, the runs added for the analysis of the band edges (methods run: r²SCAN+rVV10) used 5.9 vCPU-minutes.", "A calculation may also rest on runs that weren't added for it."]}}